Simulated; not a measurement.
{"formula": "Co2TiO4", "space_group": "Imma", "property": "electronic permittivity and Born charges", "method": {"name": "HSE06 perturbation theory, with the ions held, on the structure from r²SCAN+U (U = 2.3 eV on Co and 1.4 eV on Ti), in its magnetic order", "program": "dft", "known_error": "In our tests of HSE06 on 15 magnetic insulators, beside four in which it gave no value or didn't finish, the electronic permittivity was typically 6% from the measured one, and no crystal's mean error was much over 10%, except in two compounds of Eu, whose values were 20 and 51% too high."}, "notes": ["The indices and the reflectance, at normal incidence, hold well below the gap and above the vibrations, and the polarisability is by Clausius and Mossotti's relation. A single permittivity is a mean over directions, and the single index and the reflectance follow from the mean electronic permittivity. The principal indices are listed lowest first, and the birefringence is their spread.", "Tensors have x along a and y in the plane of a and b, and a Born tensor is that of the atom at its site's listed position, with a row for each direction of the field. An element's sites are numbered in the structure's order.", "The structure's stability wasn't tested in HSE06.", "The remaining notes are on the crystal's structure and ground state.", "In our tests on oxides, the gap in r²SCAN with a U missed measured ones by 0.5 eV on average, and was about as often too wide as too narrow.", "r²SCAN+U can choose the wrong magnetic order, or give one to a crystal that really has none."], "caution": "Some of these results are doubtful; see the notes after them.", "structure": {"cell": {"a": 5.912, "b": 5.987, "c": 8.576}, "sites": [["Co", "4c", 0.25, 0.25, 0.25], ["Co", "4e", 0, 0.25, 0.6365], ["Ti", "4a", 0, 0, 0], ["O", "8h", 0, 0.012, 0.2269], ["O", "8i", 0.2228, 0.25, 0.9991]], "relaxed_in": "r²SCAN+U (U = 2.3 eV on Co and 1.4 eV on Ti)", "starting_structure": "a calculated one from the Materials Project"}, "values": {"electronic_permittivity": 4.89, "refractive_index": 2.21, "principal_refractive_indices": [2.114, 2.257, 2.259], "birefringence": 0.145, "reflectance_below_the_gap": 0.142, "electronic_polarisability_Å3_per_formula_unit": 10.2, "electronic_permittivity_tensor": [[4.47, 0, 0], [0, 5.09, 0], [0, 0, 5.1]], "born_charges_e": [{"site": "Co1", "mean": 1.96, "tensor": [[2.23, 0, 0.48], [0, 1.93, 0], [0.82, 0, 1.71]]}, {"site": "Co2", "mean": 2.4, "tensor": [[2.53, 0, 0], [0, 2.18, 0], [0, 0, 2.5]]}, {"site": "Ti", "mean": 5.46, "tensor": [[3.9, 0, 0], [0, 6.58, 0.36], [0, 0.19, 5.89]]}, {"site": "O1", "mean": -2.35, "tensor": [[-1.72, 0, 0], [0, -2.22, 0.22], [0, -0.03, -3.12]]}, {"site": "O2", "mean": -2.55, "tensor": [[-2.61, 0, 0.15], [0, -3.13, 0], [0.36, 0, -1.92]]}]}, "ground_state": {"method": "r²SCAN+U", "program": "dft", "energy_above_hull_meV_per_atom": 15, "magnetic_order": "ferrimagnetic"}, "notes_on_the_results": {"notes": ["Where the gap without exact exchange is narrow or closed, as it is here, HSE06's electronic permittivity can be far off.", "The remaining notes are on the crystal's structure and ground state.", "The crystal lies 15 meV per atom above another structure of this formula, one built by analogy with a form of Mn₂TiO₄, in space group P4_322.", "In rougher runs, whose k-points may differ, another magnetic order lies only 0.8 meV per Co above the one that is given, and has a gap in r²SCAN+U that is about 0.4 eV wider."]}, "run_times": {"this_property": ["HSE06 single point (14 atoms, 72 k-points, spin-polarised): 45 min on 16 vCPUs (AMD EPYC).", "HSE06 DFPT permittivity and Born charges with their ground state (14 atoms, 72 k-points, further k-points of its own for the field's response, spin-polarised): 7.5 min on 32 vCPUs (Intel Xeon).", "Together these used 16 vCPU-hours."]}}